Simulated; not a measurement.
{"formula": "BaHfSe2S", "space_group": "P4/mmm", "property": "band gap", "method": {"name": "HSE06, without phonons or spin–orbit coupling, but for the values that name the coupling", "program": "dft", "known_error": "In our tests on 150 semiconductors to which it gave 1 to 4 eV, HSE06 missed the measured gap by 0.3 eV on average, and was up to about 1 eV too narrow in ionic ones."}, "notes": ["The change that spin–orbit coupling makes to the gap is from HSE06 made self-consistent with it.", "In our tests on 16 gaps under 4 eV, HSE06 with the coupling was 0.2 eV narrower than measured on average, and it can be 1 eV narrower in an ionic crystal."], "structure": {"cell": {"a": 5.226, "c": 4.934}, "sites": [["Ba", "1a", 0, 0, 0], ["Hf", "1d", 0.5, 0.5, 0.5], ["Se", "2e", 0, 0.5, 0.5], ["S", "1c", 0.5, 0.5, 0]], "relaxed_in": "r²SCAN+rVV10", "starting_structure": "a calculated one from the Alexandria database"}, "values": {"band_gap_eV": 1.03, "gap_type": "indirect", "valence_top_at": "A", "conduction_bottom_at": "Γ", "least_direct_gap_eV": 1.44, "least_direct_gap_at": "Γ", "band_gap_with_spin_orbit_eV": 0.9, "least_direct_gap_with_spin_orbit_eV": 1.21}, "ground_state": {"method": "r²SCAN+rVV10", "program": "dft", "energy_above_hull_meV_per_atom": 73, "band_gap_eV": 0.68, "band_gap_with_spin_orbit_eV": 0.54, "magnetic_order": "none"}, "run_times": {"this_property": ["HSE06 single point with band energies, 2 runs (5 atoms): 11 s (36 k-points, bands at 1 k-point) and 25 s (108 k-points, bands at 7 k-points) on 16 vCPUs (AMD EPYC).", "HSE06+SOC single point with band energies (5 atoms, 36 k-points, bands at 1 k-point): 51 s on 16 vCPUs (AMD EPYC).", "Together these used 23 vCPU-minutes."]}}